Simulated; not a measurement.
{"formula": "MgAl2Se4", "space_group": "I-4", "property": "Seebeck coefficient against doping and temperature", "of": {"carriers": "electrons"}, "method": {"name": "Boltzmann equation at a constant relaxation time, on r²SCAN's bands with spin–orbit coupling and without rVV10", "program": "The DFT code and BoltzTraP2 26.3.1", "known_error": "In our only tests with gaps over 1 eV in r²SCAN, on three oxides and TiCoSb, whose gaps reach 2.2 eV, it fell short of all 14 measured coefficients, typically by a third."}, "notes": ["BoltzTraP2 interpolated the bands from 320 k-points that symmetry leaves distinct, and misses further points near the edges by about 2 meV.", "Each mass is that of one parabolic band with as many electrons and the same conductivity or Seebeck coefficient.", "The values without an axis are for grains of all orientations side by side.", "While one sign of carrier conducts, the coefficient depends on how the relaxation time changes with energy, and not on its length. The second set of values has scattering in proportion to the density of states, which in doped crystals missed measurements by more, nearly always falling short, and sometimes had the wrong sign.", "Doping only moves the Fermi level in the static crystal's bands, which is crude at 10²¹ per cm³. Phonon drag and polarons are left out, and whether the crystal can be so doped or so heated isn't calculated.", "The remaining notes are on the crystal's structure and ground state.", "The gap in r²SCAN+rVV10 is typically 20 to 30% too narrow, by our tests."], "structure": {"cell": {"a": 5.733, "c": 10.701}, "sites": [["Mg", "2a", 0, 0, 0], ["Al", "2b", 0, 0, 0.5], ["Al", "2c", 0, 0.5, 0.25], ["Se", "8g", 0.2341, 0.2389, 0.6343]], "relaxed_in": "r²SCAN+rVV10", "starting_structure": "a calculated one from the Alexandria database"}, "values": {"net_doping_per_cm3": [1e+18, 1e+19, 1e+20, 1e+21], "seebeck_coefficient_microvolt_per_K": {"300 K": [-412, -223, -93, -33], "600 K": [-532, -338, -173, -63], "900 K": [-609, -412, -231, -91]}, "seebeck_coefficient_with_scattering_by_density_of_states_microvolt_per_K": {"300 K": [-358, -172, -28, -15], "600 K": [-448, -253, -86, -29], "900 K": [-510, -314, -137, -42]}, "seebeck_coefficient_by_axis_microvolt_per_K": {"a": {"300 K": [-408, -218, -86, -32], "600 K": [-522, -327, -164, -64], "900 K": [-599, -402, -223, -94]}, "c": {"300 K": [-425, -241, -110, -33], "600 K": [-561, -367, -194, -62], "900 K": [-632, -435, -247, -86]}}, "conductivity_over_relaxation_time_1e18_per_ohm_m_s": {"300 K": [0.069, 0.69, 6.9, 59], "600 K": [0.068, 0.68, 6.7, 58], "900 K": [0.065, 0.65, 6.4, 56]}, "conductivity_over_relaxation_time_by_axis_1e18_per_ohm_m_s": {"a": {"300 K": [0.081, 0.8, 7.4, 56], "600 K": [0.075, 0.74, 7.0, 55], "900 K": [0.069, 0.68, 6.5, 54]}, "c": {"300 K": [0.046, 0.46, 5.8, 65], "600 K": [0.054, 0.55, 6.1, 63], "900 K": [0.059, 0.59, 6.2, 60]}}, "fermi_level_above_the_conduction_band_bottom_eV": {"300 K": [-0.06, 0.01, 0.13, 0.41], "600 K": [-0.18, -0.05, 0.1, 0.4], "900 K": [-0.33, -0.14, 0.06, 0.39]}, "conductivity_mass_in_electron_masses": {"300 K": [0.41, 0.41, 0.41, 0.48], "600 K": [0.41, 0.42, 0.42, 0.49], "900 K": [0.43, 0.43, 0.44, 0.5]}, "seebeck_mass_in_electron_masses": {"300 K": [0.53, 0.54, 0.71, 1.1], "600 K": [0.67, 0.69, 0.81, 1.1], "900 K": [0.82, 0.82, 0.89, 1.1]}, "highest_power_factor_over_relaxation_time_1e10_W_per_m_K2_s": {"300 K": 8.0, "600 K": 26, "900 K": 49}, "doping_at_that_power_factor_per_cm3": {"300 K": 3e+20, "600 K": 4e+20, "900 K": 6e+20}, "seebeck_coefficient_at_that_power_factor_microvolt_per_K": {"300 K": -63, "600 K": -99, "900 K": -121}, "with_a_coefficient_of_at_least_100_microvolt_per_K": {"highest_power_factor_over_relaxation_time_1e10_W_per_m_K2_s": {"300 K": 5.5, "600 K": 26}, "doping_at_that_power_factor_per_cm3": {"300 K": 8e+19, "600 K": 4e+20}, "seebeck_coefficient_at_that_power_factor_microvolt_per_K": {"300 K": -100, "600 K": -101}}, "gap_of_these_bands_eV": 3.28}, "ground_state": {"method": "r²SCAN+rVV10", "program": "dft", "energy_above_hull_meV_per_atom": 0, "magnetic_order": "none"}, "notes_on_the_results": {"notes": ["The bands have a gap of 3.28 eV, against a gap of 3.39 eV without spin–orbit coupling.", "Within 0.3 eV of their bottom, the conduction bands have minima at a point near k = (0, 0, 0.08) (2 valleys), at Γ (one valley, 0.06 eV higher) and at the zone-boundary point k = (0, 0, 1) (one valley, shared by 2 bands, 0.14 eV higher). Here k is in the reciprocal axes of the conventional cell. Valleys with a barrier of under 15 meV between them count as one.", "The highest power factor is sought among the dopings of 10¹⁷ to 10²¹ per cm³ that give the coefficient the carriers' own sign, and leave the Fermi level within 0.5 eV of the gap. At 300 and 600 K its coefficient is under 100 μV/K in size, so the carriers' own conduction of heat would leave a poor thermoelectric."]}, "run_times": {"this_property": ["r²SCAN single point, 2 runs (7 atoms): 10 s (4×4×4 k-mesh) and 12 s (245 k-points) on 4 vCPUs (AMD EPYC).", "r²SCAN single point with band energies, 3 runs (7 atoms, 4×4×4 k-mesh): from 10 s (bands at 6 k-points) to 18 s (bands at 62 k-points) on 4 vCPUs (AMD EPYC), summing to 41 s.", "r²SCAN+SOC single point with band energies, 3 runs (7 atoms, 4×4×4 k-mesh): from 16 s (bands at 39 k-points) to 72 s (bands at 139 k-points) on 16 vCPUs (Intel Xeon), summing to 2.1 min.", "r²SCAN+SOC single point with band energies (7 atoms, 4×4×4 k-mesh, bands at 3 k-points): 16 s on 4 vCPUs (Intel Xeon).", "BoltzTraP2, band interpolation and Boltzmann transport (7 atoms, 18 bands, 320 irreducible k-points): 26 s on 4 vCPUs (AMD EPYC).", "BoltzTraP2, band interpolation and search for valleys (7 atoms, 18 bands, 320 irreducible k-points): 19 s on 4 vCPUs (AMD EPYC).", "Together these used 42 vCPU-minutes."]}}